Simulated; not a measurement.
{"formula": "TlInUCl6", "space_group": "P-31c", "property": "orbital make-up of the electronic states", "method": {"name": "r²SCAN+U (U = 1 eV on uranium), with Löwdin's projections of the states", "program": "dft", "known_error": "We haven't tested it with a U on an f shell, and without a U another choice of orbitals often changes a share by 10 to 60% of itself, and typically moves a centre by 0.1 eV, or by 0.3 for an early metal's d and 0.7 for a metal's p."}, "notes": ["The DFT code projects the states on free atoms' orbitals, made orthogonal by Löwdin's method, and our own script averages over energy, so counts and shares are approximate.", "A shell's centre is the mean energy of the middle 80% of its filled states, over all its element's atoms, and its marks are the means around their 10% and 90% points. Its count includes its share of the bonds, so a formally empty shell has one too.", "Energies are from the valence-band top, and states are counted down to −12 eV, or −17 for Tl 6s, Tl 6p, In 5s, In 5p, U 6d and Cl 3p. A shell may have gaps between its marks, so its centre is a mean and needn't be a level. Weight in a distant band can pull a mark far out, and the centre too.", "The U lowers the filled states of the shell that it acts on and raises the empty ones, so these figures depend on its size.", "In reality the 5f states of U are much changed by spin–orbit coupling and by correlation, which are left out, so their figures are only a rough guide.", "The shares of the highest filled and the lowest empty state are means over any states that are degenerate with them. Those within 0.3 eV can differ, since a flatter band nearby can outweigh that state.", "The rest of the states lies in shells that aren't named, such as most elements' outer s, or in no orbital, as between the atoms. Most metals' empty p shells aren't projected on, so their neighbours' counts and shares take in part of that weight.", "The d shell of U is wide enough to take in part of the neighbours' states, so its weight in the filled states can be too high.", "These states are calculated without spin–orbit coupling, which would split In 5p and Tl 6p.", "The remaining notes are on the crystal's structure and ground state.", "The ground state's moments on uranium are the spins alone, without the orbital moments that spin–orbit coupling brings. The real moments on uranium, and their order, may be quite different, or they may vanish.", "In our tests on UO₂, CeO₂ and CeF₃, the gap in r²SCAN+U was about 1 to 3 eV too narrow (against the measured gaps in Chen and Kaltsoyannis, J. Phys. Chem. C 126, 11426, 2022; Lukens et al., Chemical Science, 2023; and Itoh et al., Journal of Luminescence, 2009).", "With spin–orbit coupling a gap in r²SCAN+U is usually too narrow, so it needn't be nearer the real one than the gap without.", "r²SCAN+U can choose the wrong magnetic order, or give one to a crystal that really has none."], "caution": "The crystal's structure or ground state is in some doubt; see the notes after the results.", "structure": {"cell": {"a": 7.752, "c": 12.257}, "sites": [["Tl", "2b", 0, 0, 0], ["In", "2c", "1/3", "2/3", 0.25], ["U", "2d", "2/3", "1/3", 0.25], ["Cl", "12i", 0.0511, 0.3886, 0.6274]], "relaxed_in": "r²SCAN+U (U = 1 eV on uranium)", "starting_structure": "a calculated one from the Alexandria database"}, "values": {"filled_shells": {"Tl 6s": {"electrons_per_atom": 2.0, "centre_eV": -4.04, "lower_mark_eV": -5.2, "upper_mark_eV": -1.7}, "Tl 6p": {"electrons_per_atom": 0.6, "centre_eV": null, "lower_mark_eV": null, "upper_mark_eV": -2.3}, "In 5s": {"electrons_per_atom": 2.0, "centre_eV": -2.05, "lower_mark_eV": -4.4, "upper_mark_eV": -0.5}, "In 5p": {"electrons_per_atom": 0.7, "centre_eV": null, "lower_mark_eV": null, "upper_mark_eV": -2.4}, "U 6d": {"electrons_per_atom": 2.1, "centre_eV": null, "lower_mark_eV": null, "upper_mark_eV": -2.7}, "U 5f": {"electrons_per_atom": 2.7, "centre_eV": -1.14, "lower_mark_eV": -2.8, "upper_mark_eV": -0.3}, "Cl 3p": {"electrons_per_atom": 5.3, "centre_eV": -2.85, "lower_mark_eV": -4.0, "upper_mark_eV": -1.9}}, "shares_within_0.3_eV_of_the_valence_band_top_percent": {"U 5f": 51, "Cl 3p": 27, "In 5s": 16, "Tl 6s": 1, "Tl 6p": 1, "U 6d": 1, "the rest": 1}, "shares_within_0.3_eV_of_the_conduction_band_bottom_percent": {"U 5f": 86, "Cl 3p": 11, "Tl 6p": 1, "the rest": 2}, "shares_of_the_highest_filled_state_percent": {"U 5f": 41, "Cl 3p": 35, "In 5s": 18, "Tl 6s": 4, "U 6d": 1, "the rest": 1}, "shares_of_the_lowest_empty_state_percent": {"U 5f": 87, "Cl 3p": 9, "Tl 6p": 2, "the rest": 2}, "other_spins_edge_below_the_valence_band_top_eV": 0.52, "other_spins_edge_above_the_conduction_band_bottom_eV": 0.92, "top_and_bottom_have_opposite_spins": false}, "ground_state": {"method": "r²SCAN+U", "program": "dft", "energy_above_hull_meV_per_atom": 76, "magnetic_order": "ferromagnetic", "kind_of_order_is_decided_in_this_method": false}, "notes_on_the_results": {"notes": ["Part of Tl 6p lies far down, among the s bands, which pull its lower mark down to −14.9 eV, and can pull its centre too, which comes out at −5.28 eV, so neither is given as a value.", "Part of In 5p lies far down, among the s bands, which pull its lower mark down to −14.9 eV, and can pull its centre too, which comes out at −4.98 eV, so neither is given as a value.", "Part of U 6d lies far down, among the s bands, which pull its lower mark down to −15.1 eV, and can pull its centre too, which comes out at −5.62 eV, so neither is given as a value.", "The remaining notes are on the crystal's structure and ground state.", "The magnetic order is undecided, since the lowest states are too close to rank with confidence. The spins lie 7.6 Å or more apart and hardly couple, so they would be paramagnetic at all but the lowest temperatures.", "The gap depends on the order: in r²SCAN+U and on the same k-points, another state, with opposed spins and no net moment, has a gap that is 0.13 eV wider.", "The electrons with a U may settle in several states, and this is the lowest that a search found in this cell."]}, "run_times": {"this_property": ["r²SCAN+U single point with density of states (18 atoms, 48 k-points, 405-point k-mesh for the density of states, spin-polarised): 2.0 min on 16 vCPUs (Intel Xeon)."]}}